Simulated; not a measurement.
{"formula": "Ti5Sn3P", "space_group": "P6_3/mcm", "property": "optical response and colour of a metal", "method": {"name": "r²SCAN", "program": "dft", "known_error": "In our tests on 21 metals, its reflectance near 633 nm missed the measured one by 4 percentage points in the median, but by 19 to 28 in copper, TiN and AuAl₂, and in an earlier test by 38 in VN."}, "notes": ["The spectrum is that of independent particles, without local fields or spin–orbit coupling. The free electrons' damping isn't calculated, but taken as 0.1 eV. The transitions between bands are smeared by 0.1 eV, and their lifetimes, which would smooth peaks and dips, are left out.", "A reflectance is a flat surface's at normal incidence, and the colour is that of its mirror reflection in daylight. They and ε are means over polarisations. The film is free-standing and has that mean ε, and the sunlight is AM1.5G. The sphere is far smaller than the wavelength, and a value for a range is a mean over photon energy.", "The lowest plasmon is taken as the first energy at which ε₁ rises through zero with an ε₂ under 2, or under 5 if that zero is sharp. The strongest peak of energy loss can lie far higher. Over 8 eV ε₁ often grazes zero, so the plasmon can be many eV wide, and another zero could have counted. Its energy hasn't been tested against measurement."], "values": {"unscreened_plasma_energy_of_free_electrons_eV": 2.41, "least_unscreened_plasma_energy_over_polarisations_eV": 2.08, "polarisation_of_plasmon_and_onset": "along c", "lowest_plasmon_eV": 17.2, "interband_onset_eV": null, "reflectance_percent": {"450 nm": 44, "550 nm": 43, "633 nm": 53, "650 nm": 53}, "permittivity_at_633_nm": {"ε1": -0.68, "ε2": 18}, "interband_ε2": {"0.5 eV": 47, "0.75 eV": 36, "1 eV": 31, "1.25 eV": 29, "1.5 eV": 28, "2 eV": 17, "3 eV": 14, "5 eV": 12}, "plasmonic_quality_−ε1/ε2_at_633_nm": 0.04, "colour_CIELAB": {"L*": 74, "a*": 5, "b*": 1, "C*": 5}, "sunlight_absorbed_by_an_opaque_piece_percent": 47, "daylight_through_a_10_nm_film_percent": 30, "width_of_hyperbolic_range_eV": 0.0, "absorption_of_a_small_sphere_in_water_um2_per_um3": {"400 to 700 nm": 15, "700 to 1350 nm": 4.9}, "mean_interband_ε2_from_800_to_2500_nm": 33}, "structure": {"cell": {"a": 8.157, "c": 5.553}, "sites": [["Ti", "4d", "1/3", "2/3", 0], ["Ti", "6g", 0.2486, 0, 0.25], ["Sn", "6g", 0.5997, 0, 0.25], ["P", "2b", 0, 0, 0]], "relaxed_in": "r²SCAN", "starting_structure": "a guess, made by putting other elements into another crystal's structure, and relaxing or resizing it with learned potentials"}, "ground_state": {"method": "r²SCAN", "program": "dft", "energy_above_hull_meV_per_atom": 0, "magnetic_order": "none"}, "notes_on_the_results": {"notes": ["The free electrons' plasma energy is 2.41 eV (2.1 across c and 3.0 along c). The plasmon is given for light polarised along c, where the crystal conducts best. That polarisation's ε₁ first rises through zero at 0.66 eV, but with an ε₂ of 47 that is too damped to count as a plasmon. The lowest zero that is sharp, or has little loss, is the plasmon at 17.20 eV.", "Up to 8 eV, the mean ε₂ of the transitions between bands has a local peak of 14 at 4.6 eV. For light polarised along c, the ε₂ of the transitions between bands is already over 1 at 0.3 eV, the lowest energy that is looked at, so no onset is given. A clear window, in which it stays under 1 just above the plasmon, is looked for only where the plasmon lies under 5 eV.", "At 633 nm, by axis, ε is 0.90 + 17i across c and −3.8 + 20i along c. Depending on the polarisation, it reflects 51% across c and 58% along c, a contrast of 7 points.", "The absorption of a small sphere of it in water has no strong, clear peak between 0.5 and 5 eV, but rises to 41 μm² per μm³ by 5 eV. The sphere's plasmon needs ε₁ near −3.5 and a small ε₂.", "From 1.60 eV to 2.16 eV, ε₁ is negative for one polarisation and positive for another, and that is the widest of several such stretches. But to count as hyperbolic it has to be larger in size than ε₂ in both, and no such range is 0.05 eV wide. Within that stretch it comes nearest at 2.10 eV, where ε is 2.0 + 15i across c and −2.2 + 14i along c."]}, "run_times": {"this_property": ["r²SCAN single point with independent-particle optics (18 atoms, 216 k-points, 252 bands, k·p interpolation between the k-points): 2.8 min on 4 vCPUs (AMD EPYC)."]}}